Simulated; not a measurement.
{"step": "H in the O vacancy → the vacancy + H on a nearby anion, in a cell of charge +1", "site": "a vacancy of O", "place": "4.7 Å into the bixbyite In₂O₃ from interface 1, bixbyite In₂O₃(001) under amorphous Al₂O₃", "stack": "amorphous Al₂O₃ on bixbyite In₂O₃(001)", "series": ["the reactions of one O vacancy (at O83, a vacancy of O) in a stack of amorphous Al₂O₃ on bixbyite In₂O₃(001), by the reagent", "the step H in the O vacancy → the vacancy + H on a nearby anion, in a cell of charge +1, at the O vacancy of bixbyite In₂O₃ in a stack of amorphous Al₂O₃ on bixbyite In₂O₃(001), by its depth at interface 1, bixbyite In₂O₃(001) under amorphous Al₂O₃"], "model": "The clean cell has 230 atoms and is 10.2 × 10.2 Å in the plane. It repeats 15 Å of bixbyite In₂O₃ and 12 Å of amorphous Al₂O₃, with no vacuum. The periodic stack has 15 Å of bixbyite In₂O₃(001), at its own lattice, and 12 Å of amorphous Al₂O₃, with two abrupt interfaces and no hydrogen. The glass was melted and quenched between the crystal's faces, with springs to keep the crystal whole, on the learned potential NEP89, and then annealed on the learned potential PET-MAD, while a restraint kept the layers from polarising along the normal. This one was chosen from 8 that r²SCAN relaxed, by their energies, gaps, built-in fields and odd coordinations. r²SCAN aged it by keeping whichever of 140 local disturbances lowered it, and relaxed its atoms and its period. It is one model of many possible local structures. The disorder of so small a cell leaves a built-in field of about 0.5 V/nm in the film, in HSE06, which shifts its levels with depth.", "method": "Plane-wave PAW DFT in our DFT code, with waves that fade out about a cutoff of 510 eV and end at 561, the one k-point (¼, ¼, ¼) and 0.01 eV of Gaussian smearing. A model of springs sketched routes for this step, with its possible partners and the sides from which they meet. A learned potential followed those, and proposed 4 routes. The meta-GGA r²SCAN took a single point at each one's top, and relaxed the ends of each, with all atoms free in a fixed lattice. It ran a climbing-image nudged elastic band of five inner images on 1 of them. The screened hybrid HSE06 then relaxed that route's ends and band again. The values in the double range-separated hybrid HISS are single points on HSE06's structures. A charge's periodic images are removed by this study's own solution of Komsa and Pasquarello's model for layered dielectrics. A band edge is the bulk's in the same functional, lined up by the potential in its layer. Every functional's start, top and end were solved with a search for lower electronic states. This is one step at one site of one model, and another mechanism can be lower. The energies have no vibrations, tunnelling or temperature.", "known_errors": "Against 10 measured activation energies of H₂'s reaction with dangling bonds and of the H's loss, with zero-point terms, HSE06 was 0.35 eV off on average (16% of their size). That missed our marks, but beat predicting no change between like cases. The others' mean misses were: HISS 0.36 eV (17%), r²SCAN 0.39 eV (18%). At the Si and Ge of a channel, its barriers counted from H₂ in the gas were on average 0.33 eV too low (21%), and its energies to free an H atom 0.48 eV too high (18%). Some of the measured barriers count from H₂ dissolved in the oxide, which could move that first error by 0.1 eV (6%) either way. Those are all in Si, SiGe, SiC or SiO₂, and no other material's, passivant's or step's energy was checked. In 162 cases drawn at random, a wider search from another seed found a top over 0.1 eV lower in r²SCAN for 11, by up to 1.05 eV (65% of its barrier). In 124 cases, VASP's r²SCAN barrier on the same structures differed by 0.01 eV on average (0.9%).", "conventions": "The reaction energy is the end's less the start's. Each is this route's own local minimum, with the reactants or the products side by side, and their lowest form can lie well under it. Atoms keep their numbers in the clean stack, but for added ones and the site's own H, which follow those, and z runs across the layers. Each near atom is given in one periodic image, so a bond may cross the cell's edge. An IAO charge is an atom's charge in our DFT code's intrinsic atomic orbitals. This thin cell's gap is wider than the bulk's, so it can hold a carrier on atoms that it would leave in a thick layer.", "bonds_in_HSE06": {"broken": ["In34–H231", "In39–H231", "In41–O88"], "formed": ["O88–H231"]}, "barrier_eV": {"HSE06": 1.61, "HISS": 1.88, "r²SCAN": 1.58}, "reverse_barrier_eV": {"HSE06": 0.91, "HISS": 0.92, "r²SCAN": 0.8}, "reaction_energy_eV": {"HSE06": 0.7, "HISS": 0.97, "r²SCAN": 0.78}, "agreement_of_the_functionals": {"spread_of_the_barrier": "0.30 eV, or 19% of HSE06's barrier", "all_give_the_reaction_energy_one_sign": true}, "paths": {"HSE06": {"distance_along_it_angstrom": [0.0, 0.47, 0.92, 1.39, 1.76, 2.11, 2.48], "uncorrected_energy_eV": [0.0, 0.15, 0.73, 1.6, 0.89, 0.71, 0.68], "lengths_angstrom": {"In34–H231": [2.11, 2.08, 2.1, 2.1, 2.21, 2.36, 2.44], "In39–H231": [2.1, 2.01, 2.06, 2.28, 2.52, 2.7, 2.79], "In41–O88": [2.2, 2.17, 2.27, 2.55, 2.76, 2.7, 2.57], "O88–H231": [2.77, 2.48, 2.01, 1.41, 1.0, 0.97, 0.97]}}, "r²SCAN": {"distance_along_it_angstrom": [0.0, 0.45, 0.94, 1.39, 1.75, 2.11, 2.47], "uncorrected_energy_eV": [0.0, 0.14, 0.76, 1.56, 0.96, 0.78, 0.76], "lengths_angstrom": {"In34–H231": [2.1, 2.05, 2.08, 2.09, 2.21, 2.36, 2.45], "In39–H231": [2.1, 2.06, 2.1, 2.32, 2.54, 2.73, 2.81], "In41–O88": [2.21, 2.17, 2.25, 2.53, 2.74, 2.67, 2.55], "O88–H231": [2.77, 2.48, 1.99, 1.41, 1.0, 0.98, 0.97]}}}, "hydrogen's_vibrations_in_r²SCAN": {"moving_atoms_with_all_others_held": ["H231"], "harmonic_modes_per_cm": {"start": [622, 805, 1069], "top": ["1412i", 664, 1131], "end": [604, 836, 3434]}, "zero_point_energy_to_add_eV": {"barrier": {"H": -0.043, "D": -0.031}, "reverse_barrier": {"H": -0.191, "D": -0.135}, "reaction_energy": {"H": 0.147, "D": 0.104}}}, "rates": {"about": "Estimates as (kT/h) exp(−barrier/kT), with any zero-point term above, and with no entropy or tunnelling. They are for atoms that already lie as at that end, so the supply of a reactant isn't in them. A barrier under 0.15 eV has none, nor has a path with no top between its ends, or an end that is held or that lies over a dip. The isotope ratio is from the harmonic partition functions of the modes above. An error of 0.1 eV is a factor of 18 at 125 °C, and of 6 at 400 °C.", "forward at 125 °C": {"log10_per_second": {"HSE06": -6.9, "HISS": -10.3, "r²SCAN": -6.5}, "spread_in_decades": 3.8, "rate_over_that_with_D_for_every_moving_H": 1.6}, "forward at 400 °C": {"log10_per_second": {"HSE06": 1.4, "HISS": -0.6, "r²SCAN": 1.6}, "spread_in_decades": 2.2, "rate_over_that_with_D_for_every_moving_H": 1.5}, "reverse at 125 °C": {"log10_per_second": {"HSE06": 3.8, "HISS": 3.7, "r²SCAN": 5.2}, "spread_in_decades": 1.5, "rate_over_that_with_D_for_every_moving_H": 5.3}, "reverse at 400 °C": {"log10_per_second": {"HSE06": 7.8, "HISS": 7.7, "r²SCAN": 8.6}, "spread_in_decades": 0.9, "rate_over_that_with_D_for_every_moving_H": 2.8}}, "electrons_in_HSE06": {"gap of bixbyite In₂O₃, eV": 2.6, "start": {"iao_charges": {"H231": -0.24, "In34": 1.16, "In39": 1.17, "In32": 1.2, "In29": 1.21, "O88": -0.82}, "localised orbitals over the valence edge of bixbyite In₂O₃": [{"eV": 5.28, "spin": "both", "filling": 0.0, "largest_shares": {"In34": 0.06, "In39": 0.06, "H231": 0.05, "O88": 0.03}}]}, "top": {"iao_charges": {"H231": 0.1, "In34": 1.14, "In39": 0.99, "In32": 1.18, "In29": 1.16, "O88": -0.8}, "localised orbitals over the valence edge of bixbyite In₂O₃": [{"eV": 1.49, "spin": "both", "filling": 1.0, "largest_shares": {"H231": 0.25, "O88": 0.18, "In39": 0.08, "O70": 0.05}}, {"eV": 5.32, "spin": "both", "filling": 0.0, "largest_shares": {"In39": 0.07, "In34": 0.06, "H231": 0.03, "O88": 0.03}}]}, "end": {"iao_charges": {"H231": 0.36, "In34": 1.01, "In39": 1.02, "In32": 1.11, "In29": 1.13, "O88": -0.75}, "localised orbitals over the valence edge of bixbyite In₂O₃": [{"eV": 1.97, "spin": "both", "filling": 1.0, "largest_shares": {"In34": 0.11, "In39": 0.11, "In32": 0.07, "H231": 0.07}}]}}, "ends_in_HSE06": {"start": [{"atom": "H231", "bonds_angstrom": {"In39": 2.1, "In34": 2.114}, "bond_angles_degrees": [134.5]}, {"atom": "In34", "bonds_angstrom": {"O88": 2.07, "H231": 2.114, "O68": 2.143, "O104": 2.157, "O71": 2.248, "O97": 2.274}}, {"atom": "In39", "bonds_angstrom": {"H231": 2.1, "O102": 2.13, "O66": 2.152, "O100": 2.153, "O70": 2.177, "O87": 2.213}}, {"atom": "In32", "bonds_angstrom": {"O52": 2.077, "O49": 2.12, "O66": 2.156, "O68": 2.165, "O81": 2.217}}, {"atom": "In29", "bonds_angstrom": {"O65": 2.093, "O55": 2.107, "O60": 2.122, "O49": 2.158, "O70": 2.176}}, {"atom": "O88", "bonds_angstrom": {"In34": 2.07, "In36": 2.195, "In41": 2.202, "In44": 2.386}, "bond_angles_degrees": [95.2, 97.3, 98.7, 98.7, 125.3, 131.1]}], "end": [{"atom": "H231", "bonds_angstrom": {"O88": 0.97}}, {"atom": "In34", "bonds_angstrom": {"O68": 2.118, "O88": 2.146, "O104": 2.162, "O71": 2.239, "O97": 2.307}}, {"atom": "In39", "bonds_angstrom": {"O66": 2.156, "O102": 2.175, "O100": 2.184, "O70": 2.201, "O87": 2.254}}, {"atom": "In32", "bonds_angstrom": {"O52": 2.088, "O49": 2.134, "O66": 2.175, "O68": 2.192, "O81": 2.254}}, {"atom": "In29", "bonds_angstrom": {"O55": 2.116, "O65": 2.13, "O60": 2.139, "O49": 2.175, "O70": 2.198}}, {"atom": "O88", "bonds_angstrom": {"H231": 0.97, "In34": 2.146, "In36": 2.27}, "bond_angles_degrees": [95.4, 97.2, 135.4]}]}, "near_atoms_in_HSE06_angstrom": {"start": {"H231": [-0.86, 0.42, -0.69], "O88": [1.39, 0.38, 0.94], "In34": [0.33, 1.97, 0.14], "In39": [-2.23, -0.96, 0.09], "O102": [-0.86, -1.89, 1.43], "In29": [0.05, -1.09, -2.61], "O65": [1.54, -1.94, -1.41], "O70": [-1.22, -2.28, -1.31], "In44": [0.63, -1.04, 2.7], "In36": [2.86, -0.97, 0.04], "In35": [0.38, -3.16, 0.04], "O99": [1.91, -2.38, 1.35], "O68": [-0.87, 3.01, -1.31], "O97": [-1.26, 2.71, 1.6], "In32": [-2.26, 1.59, -2.16], "O71": [1.91, 2.68, -1.29], "O100": [-3.2, 0.44, 1.41], "O66": [-3.49, 0.01, -1.35], "O49": [-1.19, 0.4, -3.55], "O104": [1.54, 3.22, 1.4], "In41": [2.79, 1.52, 2.2], "O227": [2.1, 0.17, 3.61], "O101": [4.21, 0.02, 1.39], "In37": [-2.21, 4.07, 0.11]}, "top, those over 0.1 Å from the start": {"H231": [0.0, 0.0, 0.0], "O88": [1.16, 0.25, 0.76], "In34": [0.32, 2.07, 0.13], "In39": [-2.1, -0.87, 0.1]}, "end, those over 0.1 Å from the start": {"H231": [0.5, -0.37, 0.51], "O88": [1.22, 0.24, 0.74], "In34": [0.24, 2.01, 0.03], "In44": [0.55, -1.14, 2.88], "In36": [2.94, -1.06, 0.02], "O68": [-0.9, 3.13, -1.36], "O104": [1.53, 3.09, 1.39]}}, "run_times": ["r²SCAN relaxation in our DFT code (230 atoms): 73 s on 16 vCPUs (AMD EPYC).", "r²SCAN single point with a search for lower states in our DFT code, 4 runs (230 atoms): 100 to 324 s each on 16 vCPUs (AMD EPYC, Intel Xeon).", "sketches of the reaction's routes from a model of springs: 5 s on 2 vCPUs (AMD EPYC).", "searches for saddles and their ends with a learned potential, and not DFT (230 atoms): 30 s on one shared H100.", "r²SCAN single point in our DFT code, 4 runs (230 atoms): 30 to 47 s each on 16 vCPUs (AMD EPYC).", "r²SCAN relaxation of a reaction's end in our DFT code, 8 runs (230 atoms): 44 to 106 s each on 16 vCPUs (AMD EPYC, Intel Xeon).", "r²SCAN elastic band in our DFT code (230 atoms): 378 s on 16 vCPUs (AMD EPYC).", "HSE06 relaxation in our DFT code (230 atoms): 186 s on 16 vCPUs (AMD EPYC).", "HSE06 single point with a search for lower states in our DFT code (230 atoms): 371 s on 32 vCPUs (AMD EPYC).", "HSE06 relaxation of a reaction's end in our DFT code, 2 runs (230 atoms): 13 to 16 s each on one H200.", "HSE06 elastic band in our DFT code (230 atoms): 74 s on one H200.", "HSE06 single point with a search for lower states in our DFT code, 3 runs (230 atoms): 27 to 33 s each on one H200.", "HISS single point with a search for lower states in our DFT code, 3 runs (230 atoms): 53 to 54 s each on one H200.", "HISS single point with a search for lower states in our DFT code (230 atoms): 462 s on 32 vCPUs (AMD EPYC).", "r²SCAN displacements of hydrogen in our DFT code, 3 runs (230 atoms): 151 to 218 s each on 16 vCPUs (AMD EPYC, Intel Xeon)."]}